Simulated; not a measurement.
{"formula": "CoRu3Al4", "space_group": "I4/mmm", "property": "magnetocrystalline anisotropy and orbital moments", "method": {"name": "r²SCAN with spin–orbit coupling, in the projected form, by second variation, summed by tetrahedra", "program": "dft", "known_error": "On 20 ferromagnetic metals in our tests, given their measured structures and orders, it had the measured easy direction for 16 and the anisotropy constant within a factor of two for 10, but another order can reverse its sign. r²SCAN has no unique form for spins that can tilt. On 60 random magnets with small cells, in the DFT code but with smearing, older PAW data and coarser k-meshes, the spin–orbit part in its multicollinear form, which we trust less, differed from the projected form's by a median of 21%, and had the other sign for 6. In the projected form, second variation came within 10% of self-consistent runs for 56 of the 58 of those that had both."}, "notes": ["In the calculated order, spins are opposed in half of the Co–Co pairs at 4.17 Å and in all at 5.90 Å. The real crystal's pattern can be another.", "The anisotropy is for 0 K, and includes the dipolar energy. We haven't tested the orbital moments against measurements.", "The remaining notes are on the crystal's structure and ground state.", "r²SCAN puts the magnetic metals Cr, Fe and Co too low in energy beside many of their compounds, so one that has been made can seem unstable, most of all where that element is among its competing phases."], "caution": "The crystal's structure or ground state is in some doubt; see the notes after the results.", "structure": {"cell": {"a": 4.169, "c": 11.846}, "sites": [["Co", "2a", 0, 0, 0], ["Ru", "2b", 0, 0, 0.5], ["Ru", "4e", 0, 0, 0.2493], ["Al", "8g", 0, 0.5, 0.1232]], "relaxed_in": "r²SCAN", "starting_structure": "a calculated one from the Alexandria database"}, "values": {"anisotropy_constant_MJ_per_m3": 0.06, "anisotropy_energy_meV_per_magnetic_atom": 0.038, "easy_axis": "a", "hard_axis": "[0 −0.41 1]", "direction_is_clear_of_the_k_point_error": false, "orbital_moments_μB": {"spins along a": {"Co": 0.034}, "spins along [0 1 0.05]": {"Co": 0.034}}}, "ground_state": {"method": "r²SCAN", "program": "dft", "energy_above_hull_meV_per_atom": 7, "magnetic_order": "antiferromagnetic"}, "notes_on_the_results": {"notes": ["Spin–orbit coupling is added to the collinear state by second variation. In r²SCAN the spin moments within atomic spheres are Co ±0.83 μB.", "The easiest direction comes out as a. Spins along [0 1 0.05] cost 0.0383 meV per magnetic atom more, and along [0 −0.41 1], the hardest, 0.2240. The barrier between the first two is K = 0.060 MJ/m³, to within about 0.034 from the k-points and how they are summed. K is too near its error, so which direction is easier isn't settled. The order has less symmetry than the crystal, and this is for the domain whose spins are reversed by the shortest step along b and kept by that along a.", "In meV per magnetic atom, the energy along [0 1 0.05] less that along a is made of +0.0321 from spin–orbit coupling in second variation with smearing, +0.0051 from removing the smearing and +0.0011 from the dipolar fields between the atoms (without a sample's shape). Half the change in each element's spin–orbit energy is Co −0.0097, Ru +0.0420, Al +0.0002. That splits what two elements cause together equally between them, and would add up to the first part if second order were exact.", "Orbital moments are means over a site's atoms, projected on orthogonalised (Löwdin) atomic orbitals, in second variation, and positive where parallel to the atom's spin.", "The dipolar part is summed over the spin density of the run without spin–orbit coupling. It leaves out each atom's field on itself, taking an atom to be all the points that lie nearest to it. With touching spheres as the atoms, it would be +0.0012 meV per magnetic atom, in place of +0.0011.", "In its projected form, r²SCAN sees the spin density only along the direction that is being tested, so a tilt of the spins away from that direction has no exchange field.", "The moments in this calculation differ from the ground state's by up to 0.10 μB, so it may be in another electronic state, with another anisotropy.", "The finest k-mesh has 1,800 points. The directions' energies are summed on it by tetrahedra, which have no smearing but converge more slowly with the k-mesh. The density, the spin and orbital moments and the elements' shares have a Gaussian smearing of 0.1 eV. The PAW data and the cutoff, of 561 eV, are the defaults of the DFT code.", "The remaining notes are on the crystal's structure and ground state.", "Only some starts reach its moments, and DFT often gives such a metal moments that the real one lacks, so this one's may not be real."]}, "run_times": {"this_property": ["r²SCAN single point (16 atoms, 225 k-points, spin-polarised): 71 s on 8 vCPUs (Intel Xeon).", "NumPy and SciPy, dipolar sum over the spin density: 10 s on 8 vCPUs (Intel Xeon).", "r²SCAN single point with force-theorem magnetic anisotropy, continued from the converged state (16 atoms, 225 k-points, 1,800-point k-mesh for the non-self-consistent bands, spin-polarised): 9.4 min on 8 vCPUs (Intel Xeon).", "Together these used 86 vCPU-minutes."]}}